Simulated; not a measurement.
{"formula": "La6Bi3Sb2Se", "space_group": "C2/m", "property": "electric field gradients and quadrupole couplings", "method": {"name": "r²SCAN+rVV10", "program": "dft", "known_error": "In our tests on 74 crystals, 83 quadrupole couplings of various elements lay typically 10% from the measured ones, and within 25% four times in five, though small ones can be far off."}, "notes": ["The gradients are for atoms at rest. Vzz is the tensor's principal value of largest size. A coupling is the size of eQVzz/h, for the isotope's tabulated quadrupole moment Q (Stone, IAEA, INDC(NDS)-0833, 2021, and for Bi arXiv:2503.19488). A site's number counts its element's sites in the structure's order. The gradients are calculated with harder PAW data than usual, which can change the gradients at elements other than Bi by about a tenth.", "Spin–orbit coupling is left out, which can move the gradients at and beside Bi and Sb. In our tests it moved some heavy elements' by next to nothing, and Bi's in Bi₂Se₃ by over half."], "caution": "Some of these results are doubtful; see the notes after them.", "structure": {"cell": {"a": 20.048, "b": 4.602, "c": 9.21, "beta": 103.29}, "sites": [["La", "4i", 0.1633, 0, 0.5845], ["La", "4i", 0.1677, 0, 0.0812], ["La", "4i", 0.4998, 0, 0.2566], ["Bi", "2a", 0, 0, 0], ["Bi", "4i", 0.3329, 0, 0.6652], ["Sb", "4i", 0.3348, 0, 0.1688], ["Se", "2c", 0, 0, 0.5]], "relaxed_in": "r²SCAN+rVV10", "starting_structure": "a calculated one from the Alexandria database"}, "values": {"sites": {"La1": {"Vzz_1e21_V_per_m2": 5.16, "asymmetry": 0.03, "isotope": "139La", "quadrupole_coupling_size_MHz": 25.7, "highest_NQR_line_MHz": 5.51}, "La2": {"Vzz_1e21_V_per_m2": 0.2, "asymmetry": 0.15, "isotope": "139La", "quadrupole_coupling_size_MHz": 0.997, "highest_NQR_line_MHz": 0.213}, "La3": {"Vzz_1e21_V_per_m2": -5.97, "asymmetry": 0.13, "isotope": "139La", "quadrupole_coupling_size_MHz": 29.7, "highest_NQR_line_MHz": 6.36}, "Bi1": {"Vzz_1e21_V_per_m2": 2.66, "asymmetry": 0.34, "Vzz_axis": "along c", "isotope": "209Bi", "quadrupole_coupling_size_MHz": 27.2, "highest_NQR_line_MHz": 4.49}, "Bi2": {"Vzz_1e21_V_per_m2": 2.56, "asymmetry": 0.41, "Vzz_axis": "at 41° to its shortest bond (to La)", "isotope": "209Bi", "quadrupole_coupling_size_MHz": 26.1, "highest_NQR_line_MHz": 4.29}, "Sb": {"Vzz_1e21_V_per_m2": 1.16, "asymmetry": 0.72, "isotope": "121Sb", "quadrupole_coupling_size_MHz": 15.2, "highest_NQR_line_MHz": 4.22}, "Se": {"Vzz_1e21_V_per_m2": 1.92, "asymmetry": 0.48}}}, "ground_state": {"method": "r²SCAN+rVV10", "program": "dft", "energy_above_hull_meV_per_atom": 7, "magnetic_order": "none"}, "notes_on_the_results": {"notes": ["At Bi1, a coarser mesh of k-points changes the gradient by 8%.", "At Bi2, a coarser mesh of k-points changes the gradient by 6%.", "By Löwdin's projections, Bi1's p orbital along the axis of Vzz holds 1.29 electrons, and the two across it 1.28 each on average; Bi2's p orbital along the axis of Vzz holds 1.28 electrons, and the two across it 1.28 each on average. These counts move charge from anions to cations, so they compare only between sites with like neighbours, and to about 0.03 electron. In our tests an imbalance of under 0.2 electron followed the gradient poorly.", "At La1, La2, La3, Sb and Se, a coarser mesh of k-points may change the gradient by up to a quarter, or by 0.04 × 10²¹ V/m² where it is small."]}, "run_times": {"this_property": ["r²SCAN+rVV10 single point with electric field gradients, 2 runs (12 atoms, 800 eV cutoff): 64 s (240 k-points) and 2.7 min (525 k-points) on 16 vCPUs (AMD EPYC).", "r²SCAN+rVV10 single point (12 atoms, 240 k-points): 32 s on 16 vCPUs (AMD EPYC).", "Together these used 68 vCPU-minutes."]}}